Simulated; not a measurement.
{"formula": "BaSrBiInO6", "space_group": "F-43m", "property": "orbital make-up of the electronic states", "method": {"name": "r²SCAN, with Löwdin's projections of the states", "program": "our DFT code", "known_error": "In our tests on 61 crystals, our DFT code and VASP agreed within 0.05 eV on a centre and 1 point on a share nine times in ten, but another choice of orbitals often changes a share by 10 to 60% of itself, and typically moves a centre by 0.1 eV, or by 0.3 for an early metal's d and 0.7 for a metal's p."}, "notes": ["Our DFT code projects the states on free atoms' orbitals, made orthogonal by Löwdin's method, and our own script averages over energy, so counts and shares are approximate.", "A shell's centre is the mean energy of the middle 80% of its filled states, over all its element's atoms, and its marks are the means around their 10% and 90% points. Its count includes its share of the bonds, so a formally empty shell has one too.", "What a shell has below the lowest energy that is counted, as in the 2s bands of N, O and F, is left out, so its count can be short.", "Energies are from the valence-band top, and states are counted down to −12 eV, or −17 for Ba 5p, Bi 6s and In 5s. A shell may have gaps between its marks, so its centre is a mean and needn't be a level. Weight in a distant band can pull a mark far out, and the centre too.", "The shares of the highest filled and the lowest empty state are means over any states that are degenerate with them. Those within 0.3 eV can differ, since a flatter band nearby can outweigh that state.", "The rest of the states lies in shells that aren't named, such as most elements' outer s, or in no orbital, as between the atoms. Most metals' empty p shells aren't projected on, so their neighbours' counts and shares take in part of that weight.", "The empty d shells of Ba and Sr are projected on for the shares, and not for the counts.", "The d shells of Ba and Sr are wide enough to take in part of the neighbours' states, so their weight in the filled states can be too high.", "These states are calculated without spin–orbit coupling, which would split Ba 5p, Bi 6p and In 5p.", "The remaining notes are on the crystal's structure and ground state.", "The gap of an oxide of Zn, Cd, In or tetravalent Sn in r²SCAN is often half the real one."], "structure": {"cell": {"a": 8.398}, "sites": [["Ba", "4a", 0, 0, 0], ["Sr", "4b", 0.5, 0.5, 0.5], ["Bi", "4c", 0.25, 0.25, 0.25], ["In", "4d", 0.75, 0.75, 0.75], ["O", "24g", 0.0028, 0.25, 0.25]], "relaxed_in": "r²SCAN", "starting_structure": "a calculated one from the Materials Project"}, "values": {"filled_shells": {"Ba 5p": {"electrons_per_atom": 5.9, "centre_eV": -10.4, "lower_mark_eV": -10.5, "upper_mark_eV": -9.8}, "Bi 6s": {"electrons_per_atom": 0.9, "centre_eV": -8.51, "lower_mark_eV": -10.3, "upper_mark_eV": -7.1}, "Bi 6p": {"electrons_per_atom": 1.1, "centre_eV": -3.88, "lower_mark_eV": -5.4, "upper_mark_eV": -1.9}, "In 5s": {"electrons_per_atom": 0.5, "centre_eV": -5.63, "lower_mark_eV": -13.0, "upper_mark_eV": -2.6}, "In 5p": {"electrons_per_atom": 0.7, "centre_eV": -3.12, "lower_mark_eV": -6.7, "upper_mark_eV": -1.4}, "O 2p": {"electrons_per_atom": 5.1, "centre_eV": -1.55, "lower_mark_eV": -4.3, "upper_mark_eV": -0.4}}, "shares_within_0.3_eV_of_the_valence_band_top_percent": {"O 2p": 96, "Sr 4d": 1, "Ba 5d": 1, "the rest": 2}, "shares_within_0.3_eV_of_the_conduction_band_bottom_percent": {"Bi 6s": 28, "In 5s": 25, "O 2p": 24, "the rest": 22}, "shares_of_the_highest_filled_state_percent": {"O 2p": 99, "the rest": 1}, "shares_of_the_lowest_empty_state_percent": {"Bi 6s": 31, "In 5s": 29, "O 2p": 16, "the rest": 25}}, "ground_state": {"method": "r²SCAN", "program": "our DFT code", "energy_above_hull_meV_per_atom": 46, "magnetic_order": "none"}, "notes_on_the_results": {"notes": ["The highest energy at which Ba 5p holds most of the states is −10.22 eV, and the next band begins 0.60 eV above that.", "The remaining notes are on the crystal's structure and ground state.", "Another structure of this formula, one from the Materials Project in space group P4_2/nnm, lies 33 meV per atom below the crystal."]}, "run_times": {"this_property": ["Our DFT code, r²SCAN single point with density of states, 2 runs (10 atoms, 6×6×6 k-mesh, 12×12×12 k-mesh for the density of states): 9 to 10 s each on 16 vCPUs (AMD EPYC).", "Of these, the runs added for the analysis of the shells (methods run: r²SCAN) used 2.7 vCPU-minutes.", "Of these, the runs added for the analysis of the band edges (methods run: r²SCAN) used 2.4 vCPU-minutes.", "A calculation may also rest on runs that weren't added for it."]}}